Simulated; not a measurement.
{"step": "chain-C6* → CCCCC* + C*", "abbreviations": {"chain-C6": "a chain of bare carbon atoms, C6"}, "face": "tetragonal WSi₂(112)", "about": "Part of a survey of atoms and small clusters of C, B, Si and P, some with N or O, which a precursor or co-reactant might leave in the thermal atomic layer deposition of WSi2 on itself. The slab was cut from the crystal at rev-vdW-DF2's lattice (a = 3.226, c = 7.858 Å), and is 8.4 Å thick, with its lowest 57% of atoms held and Si outermost. In rev-vdW-DF2 it had the lowest surface energy of 19 endings of 9 low-index faces that aren't polar, each in its smallest cell, at chemical potentials midway between those of the film's equilibria with its two neighbouring solids. In rev-vdW-DF2's tests of this slab with Cl, CO and an adatom, a finer k-mesh than the energies' moved an energy of adsorption by up to 0.005 eV (0.3%), a wider cell (where the site was the same) by 0.04 eV (2.4%), and more held layers by 0.09 eV (5.5%), where the percentages are of those energies' mean size. Its outer atoms shift off their symmetric places, in patterns that lie within 0.02 eV a cell of one another. The film is taken to be this form of the crystal, though it may grow in another, or be amorphous.", "method": "Plane-wave PAW DFT in our DFT code. rev-vdW-DF2 made the structures and vibrations, from starts that learned potentials proposed, and r²SCAN+rVV10, optB88-vdW and RPBE are single points on those structures. optB88-vdW is close kin to rev-vdW-DF2, so their agreement shows little, and RPBE has no dispersion, so it binds large fragments too weakly. A star marks what is adsorbed. Each fragment is alone in its cell on a clean face, where a film that grows is crowded and rough. Energies are electronic, with no zero-point energy unless they say so. The slab is W24Si60, with its lowest 48 atoms held, in a cell of 1.24 nm² by 22.5 Å, with a dipole correction. Its k-mesh is 2×2 shifted for structures and 3×3 for energies, which are extrapolated from a Gaussian smearing of 0.2 eV. Each energy had a search for lower electronic states. rev-vdW-DF2's also tested for a magnet, and the other methods have spin only where it found one. Wavenumbers are with the slab held still, so by the reduced mass the stretch of a bond to one of its atoms is too low, by up to about half where that atom is much the lighter. Reactants and products are each at their lowest found, and apart, from runs that aren't among those timed here. Atoms count as bonded within 1.22 times the sum of their covalent radii plus 0.1 Å, and hollows of different stacking aren't told apart.", "search": "The learned potential PET-MAD began 18 scans and 40 guesses with the bonds half made, and refined the lowest, which it also tried at 24 other places. Another learned potential climbed from 32 copies of the lowest tops. DFT tried 1 of the lowest paths, and a lower one may exist. Moves between sites and conformers are taken to be faster than the step. One calculator jumped between all these structures, which is the likely cause of any warning on its trajectory's energy.", "known_errors": ["Against 15 barriers of small molecules on Ru, Rh, Ir and NiAl, derived from measurements (three are those of functionals that match molecular beams, one of them RPBE), the mean absolute error was 0.41 eV (46% of the mean size) in rev-vdW-DF2, 0.50 (55%) in r²SCAN+rVV10, 0.35 (39%) in optB88-vdW and 0.16 (18%) in RPBE. On average rev-vdW-DF2 put the 7 from the gas 0.56 eV (77%) too low, the 5 splittings on the surface 0.29 eV (31%) too low and the 3 recombinations 0.28 eV (22%) too high. In rev-vdW-DF2, 29 differences between them of over 0.2 eV (0.87 on average) were 58% off, and 86% had the right sign. So rev-vdW-DF2 missed our pass mark (0.2 eV and 25%, with differences under 50% off and 85% right in sign). RPBE met it. Trends between faces are barely tested. No measured case had a halogen, a precursor or a large ligand, or was on Mo or a silicide.", "No measured case had B, Si, P, a bare cluster or a C–C scission, and the error in an energy of formation grows with each atom.", "A random 162 steps were searched again on PET-MAD alone, about three times as hard and from another seed. In rev-vdW-DF2 its top was over 0.1 eV lower (about 14% of a typical barrier) in 24, and that much higher in 11. Only 10 of the lower ones were converged saddles that lead to the products, and those were at most 0.5 eV lower.", "As a test of the program alone, VASP made r²SCAN+rVV10 single points on the same structures for 1099 steps of smaller fragments without spin. Its barriers differed from our DFT code's by a mean 0.004 eV (0.6% of their mean size), and by at most 0.03."], "outcome": "On the lowest proposed path DFT couldn't converge this step's saddle, so the barrier is only an estimate, which may be too high or too low. The top is no stationary point: DFT relaxed it with its reacting coordinates held where PET-MAD's path was highest, and with springs on any other bond within the adsorbate that was about to part. ", "reaction_energy_eV": {"rev-vdW-DF2": 0.66, "r²SCAN+rVV10": 0.71, "optB88-vdW": 0.62, "RPBE": 0.64, "range": "0.09 eV, 14% of their mean size (0.09 eV without RPBE)", "signs": "agree"}, "in_rev-vdW-DF2": {"apart": {"chain-C6*": "C to 2 Si and 1 W; C to 1 Si and 1 W (×3); C to 1 Si; C to 2 Si", "C*": "C to 2 Si and 1 W", "CCCCC*": "C to 3 Si; C to 1 Si and 1 W (×3); C to 2 Si and 1 W"}, "at_the_top": {"bonds_to_the_slab_Å": {"C1–Si(s)": [1.84, 1.89, 2.07, 2.25], "C2–Si(s)": [1.84], "C2–W(s)": [2.16], "C3–Si(s)": [1.96], "C3–W(s)": [2.28], "C4–Si(s)": [1.91], "C4–W(s)": [2.34], "C5–Si(s)": [1.89], "C6–Si(s)": [1.85, 1.86]}, "own_bonds_Å": {"C2–C3": 1.41, "C3–C4": 1.47, "C4–C5": 1.45, "C5–C6": 1.41}, "bader_charge_e": -6.61, "bader_charges_e": {"C1": -2.06, "C2": -0.95, "C3": -0.65, "C4": -0.76, "C5": -0.69, "C6": -1.5}, "work_function_eV": {"clean": 4.63, "with_it": 4.58}, "d_band_centre_of_the_bonded_atoms_when_clean_eV": -0.31, "largest_move_of_a_slab_atom_Å": 1.0, "wavenumbers_cm-1": "413i 271 298 368 409 449 460 491 558 604 609 737 752 803 992 1122 1249 1280"}}, "doubts": ["Some of these results are doubtful; see the notes after them."], "notes_on_the_results": {"doubts": ["C* moves distant atoms of the slab by up to 0.41 Å, so its energy may include a change of the face itself.", "CCCCC* moves an atom of the slab by 1.09 Å, so it doesn't simply lie on the face as that was cut.", "The top moves an atom of the slab by 1.0 Å, so it doesn't simply lie on the face as that was cut."]}, "run_times": ["a search for a fragment's poses with the learned potential PET-MAD (90 atoms): 471 s on 16 vCPUs (AMD EPYC).", "a search for a step's saddles with the learned potential PET-MAD (90 atoms): 727 s on 16 vCPUs (Intel Xeon).", "rev-vdW-DF2 search for a saddle and its ends in our DFT code, with the learned potential PET-MAD choosing the steps, 2 runs (90 atoms): 472 to 1,742 s each on 16 vCPUs (AMD EPYC).", "rev-vdW-DF2 relaxation of a slab in our DFT code (84 atoms): 26 s on 16 vCPUs (AMD EPYC).", "rev-vdW-DF2 single point on a slab in our DFT code, with a search for lower electronic states, 3 runs (84 to 90 atoms): 18 to 300 s each on 16 vCPUs (AMD EPYC, Intel Xeon).", "r²SCAN+rVV10 single point on a slab in our DFT code, with a search for lower electronic states, 2 runs (84 to 90 atoms): 68 to 231 s each on 16 vCPUs (AMD EPYC, Intel Xeon).", "optB88-vdW single point on a slab in our DFT code, with a search for lower electronic states, 2 runs (84 to 90 atoms): 23 to 32 s each on 16 vCPUs (AMD EPYC).", "RPBE single point on a slab in our DFT code, with a search for lower electronic states, 2 runs (84 to 90 atoms): 18 to 25 s each on 16 vCPUs (AMD EPYC).", "searches for saddles and their ends with a learned potential, and not DFT (90 atoms): 19 s on one shared H100.", "rev-vdW-DF2 force constants of an adsorbate by finite differences in our DFT code (90 atoms): 379 s on 16 vCPUs (AMD EPYC)."]}